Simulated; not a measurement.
{"formula": "ZrVBr6", "space_group": "P-31m", "property": "magnetic ordering temperature, exchange couplings and magnons", "method": {"name": "r²SCAN+U+rVV10 (U = 1 eV on V) fit to collinear orders' energies, with a classical Monte Carlo", "program": "The DFT code and UppASD 6.0.2", "known_error": "On oxides and fluorides with a U it was mostly too low, and came within a quarter of the measured ordering temperature for 7 of 9 in our first test but only 1 of 11 in a second, where it gave 0.1 to 2 times the measured one, and it was far too high for a ferromagnetic iodide."}, "notes": ["The couplings are from the energies of collinear orders, with the relaxed crystal held. 14 runs were made, in cells of up to 32 atoms. The k-meshes have 12 to 32 points.", "The magnons are from linear spin-wave theory without anisotropy.", "The Curie–Weiss temperature is much rougher than an ordering temperature, and can have the wrong sign where couplings compete.", "A coupling's neighbours are the number of such pairs that an atom of its first site has, on average.", "With the same couplings, quantum spins S would have mean-field and Curie–Weiss temperatures (S + 1)/S times as large as these classical ones.", "With a U the couplings and magnons may still be too strong. Classical spins order too low, which can hide that in the temperature.", "The remaining notes are on the crystal's structure and ground state.", "In our tests on five chlorides and bromides, the gap in r²SCAN with a U was up to 1.5 eV too narrow.", "r²SCAN+U+rVV10 can choose the wrong magnetic order, or give one to a crystal that really has none."], "caution": "Some of these results are doubtful; see the notes after them.", "structure": {"cell": {"a": 6.601, "c": 6.391}, "sites": [["Zr", "1a", 0, 0, 0], ["V", "1b", 0, 0, 0.5], ["Br", "6k", 0.317, 0, 0.251]], "relaxed_in": "r²SCAN+U+rVV10 (U = 1 eV on V)", "starting_structure": "a calculated one from the Open Quantum Materials Database"}, "values": {"neel_temperature_K": null, "mean_field_temperature_K": 89, "curie_weiss_temperature_K": -89, "model_keeps_the_order": true, "magnon_bandwidth_meV": 15, "fastest_magnon_speed_km_per_s": 15, "slowest_magnon_speed_km_per_s": 1.4, "mean_spins_with_what_they_induce_μB": {"V": 3.0}, "chief_couplings": [{"pair": "V–V", "distance_Å": 6.39, "neighbours": 2, "spins": "opposed", "J_meV": -11.4}, {"pair": "V–V", "distance_Å": 9.19, "neighbours": 6, "spins": "opposed", "J_meV": -0.06}]}, "ground_state": {"method": "r²SCAN+U+rVV10", "program": "dft", "energy_above_hull_meV_per_atom": 17, "magnetic_order": "antiferromagnetic"}, "notes_on_the_results": {"notes": ["They are fitted to E = −Σ J e·e over pairs of unit vectors, so a positive J favours parallel spins. There are 4 couplings, out to 9.2 Å, which take in those of longer bonds. Of the couplings, 2 are too small to tell from none, and taken as none. The fit misses the energies by 0.11 meV per spin, where those energies span 23 meV per spin.", "All of one atom's couplings add up to: V +23.1 meV. In such a sum each counts as positive where it favours this order. In the model, parallel spins lie 23 meV per spin above this order, with the structure held.", "In the model this order is stable against every small turn, so no spiral, canting or other order lies lower.", "In a classical Monte Carlo (UppASD) it orders at 16 K, against 89 K in mean field. Its couplings of over a twentieth of the strongest join the spins only into chains. The Monte Carlo's figure then rests on what little holds the order together, and on the shape of the sample that was simulated, so it isn't given as a value. Whether and where the real crystal orders would also depend on quantum fluctuations and on the anisotropy, which is left out."]}, "run_times": {"this_property": ["r²SCAN+U+rVV10 single point, 4 runs (16 atoms, spin-polarised): from 17 s (32 k-points) to 22 s (18 k-points) on 4 vCPUs (Intel Xeon), summing to 78 s.", "r²SCAN+U+rVV10 single point, 10 runs (spin-polarised): from 9 s (16 atoms, 24 k-points) to 25 s (32 atoms, 12 k-points) on 16 vCPUs (Intel Xeon), summing to 2.5 min.", "UppASD, classical Heisenberg Monte Carlo temperature scan with the model's ground state and spin waves (2 spins and 8 couplings per cell, supercells of some thousands of spins): 17 s on 16 vCPUs (AMD EPYC).", "Together these used 50 vCPU-minutes."]}}